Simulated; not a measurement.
{"formula": "AgScF5", "space_group": "Immm", "property": "lattice thermal conductivity", "of": {"temperature_K": 300}, "method": {"name": "harmonic phonons by finite displacements in r²SCAN", "program": "Our DFT code for the forces and phonopy 4.13 for the interpolation, with our own scripts for the force constants and sums", "known_error": "In our tests of r²SCAN, 11 of 136 crystals with a measured structure had an imaginary mode, and in 7 crystals whose lowest mode was at 20i to 73i cm⁻¹, VASP's lay within 9 cm⁻¹ of it."}, "notes": ["Its magnetic state has less symmetry than its space group, as has any distortion that comes with it, which can split modes, and where it makes two kinds of one named point, the softer is listed.", "Wavevectors q are in the reciprocal axes of the conventional cell.", "The remaining notes are on the crystal's structure and ground state.", "r²SCAN can choose the wrong magnetic order, or give one to a crystal that really has none."], "caution": "The crystal's structure or ground state is in some doubt; see the notes after the results.", "values": {"conductivity_W_per_m_K": null}, "structure": {"cell": {"a": 3.98, "b": 6.66, "c": 8.072}, "sites": [["Ag", "2a", 0, 0, 0], ["Sc", "2c", 0.5, 0.5, 0], ["F", "2d", 0.5, 0, 0.5], ["F", "4h", 0, 0.3018, 0.5], ["F", "4i", 0, 0, 0.2506]], "relaxed_in": "r²SCAN", "starting_structure": "a calculated one from the Alexandria database"}, "ground_state": {"method": "r²SCAN", "program": "our DFT code", "energy_above_hull_meV_per_atom": 66, "magnetic_order": "antiferromagnetic"}, "notes_on_the_results": {"notes": ["No conductivity was calculated, since the Boltzmann equation needs every phonon to be real.", "There are imaginary modes at 4 of the 6 wavevectors that were calculated. The lowest calculated mode is 162i cm⁻¹ at q = (0, 1/2, 1/2). It has 95% of its kinetic energy on F, and moves the atoms mostly along a. F moves furthest. So the crystal would distort at 0 K, unless zero-point motion prevents it. Heat can make such a structure stable, which harmonic phonons can't show.", "The remaining notes are on the crystal's structure and ground state.", "Without a U, the gap in r²SCAN of a compound with moments on an open d shell can be several times too narrow."]}, "run_times": {"this_property": ["Our DFT code, r²SCAN single point, 69 runs (spin-polarised): from 9 s (14 atoms, 128 k-points) to 2.8 min (28 atoms, 64 k-points) on 16 vCPUs, summing to 39 min.", "Our DFT code, PBEsol+U single point, 4 runs (14 atoms, spin-polarised): from 7 s (32 k-points, light settings) to 16 s (48 k-points) on 4 vCPUs (Intel Xeon), summing to 44 s.", "Our DFT code, PBEsol+U single point (14 atoms, 192 k-points, spin-polarised): 13 s on 16 vCPUs (Intel Xeon).", "Our DFT code, PBEsol+U search for the lowest filling of the orbitals, 2 runs (14 atoms, 15 k-points, spin-polarised, light settings): 3 to 8 s each on 4 vCPUs (Intel Xeon).", "Our DFT code, PBEsol+U relaxation (14 atoms, 48 k-points, spin-polarised, 5 steps): 5 s on 16 vCPUs (AMD EPYC).", "Our DFT code, PBEsol+U single point with band energies, 3 runs (14 atoms, 192 k-points, spin-polarised): from 14 s (bands at 34 k-points) to 28 s (bands at 15 k-points) on 16 vCPUs (Intel Xeon), summing to 63 s.", "Our DFT code, PBEsol+U DFPT permittivity and Born charges with their ground state (14 atoms, 75 k-points, further k-points of its own for the field's response, spin-polarised): 70 s on 16 vCPUs (Intel Xeon).", "phonopy, phonon spectrum and thermal properties from given force constants (7 atoms): 3 s on 4 vCPUs (Intel Xeon).", "phonopy, phonon density of states from given force constants (7 atoms): 2 s on 4 vCPUs (Intel Xeon).", "Together these used 11 vCPU-hours."]}}